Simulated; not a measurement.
{"series": "Exchange of X in WO2X2 with NH3, in the gas", "what_changes": "the ligand X", "about": "These values are gathered from the members' own records, and the series may have further members that aren't given here. A pair of members is compared in the methods that have both. The methods disagree on it if two put it in opposite orders, each by more than any stated margin, and it's otherwise too close to tell if one is within that margin. Signs are counted likewise. A percentage is null where the mean size is within the margin. Agreement between methods doesn't show that they're right.", "quantities": [{"quantity": "the reaction's enthalpy at 298 K, in kJ/mol", "methods_and_checks": ["Single points, in Gaussian bases, on PBE0-D3(BJ) structures, with shared vibrational and spin–orbit terms. CCSD(T) is in a triple-zeta basis, with MP2's correction to quadruple zeta. A member may never have been made. The check that follows covers only the members that are marked as within it. On 30 measured exchange enthalpies (nearly all the mean, per ligand, of replacing all of a centre's halides, methyls or hydrides with HF or water), ωB97M-V is off by a mean of 5 kJ/mol (11%), and passes the marks that were set beforehand."], "members": [{"member": "WO2F2 (X = F)", "ωB97M-V": 31.8, "PBE0-D3(BJ)": 28.0, "r²SCAN-D4": 38.9, "ωB97M(2)": 31.5, "CCSD(T)": 29.9}, {"member": "WO2Cl2 (X = Cl)", "ωB97M-V": 27.2, "PBE0-D3(BJ)": 30.6, "r²SCAN-D4": 33.7, "ωB97M(2)": 33.6, "CCSD(T)": 31.5}, {"member": "WO2Br2 (X = Br)", "ωB97M-V": 29.6, "PBE0-D3(BJ)": 35.5, "r²SCAN-D4": 36.7, "ωB97M(2)": 42.2, "CCSD(T)": 38.2}, {"member": "WO2I2 (X = I)", "ωB97M-V": 23.2, "PBE0-D3(BJ)": 32.7, "r²SCAN-D4": 31.6, "ωB97M(2)": 40.9, "CCSD(T)": 36.4}], "agreement": {"margin": 4.0, "all methods": {"on_each_member's_sign": {"agree": 4, "disagree": 0}, "on_each_pair's_order": {"agree": 0, "disagree": 1, "too_close_to_tell": 5}}, "PBE0-D3(BJ) against ωB97M-V": {"on_each_member's_sign": {"agree": 4, "disagree": 0}, "on_each_pair's_order": {"agree": 0, "disagree": 1, "too_close_to_tell": 5}, "mean_difference": 3.75, "mean_absolute_difference_as_percent_of_the_mean_size": 20.2, "mean_absolute_difference_in_changes_between_members_as_percent_of_their_mean_size": 150.4}, "r²SCAN-D4 against ωB97M-V": {"on_each_member's_sign": {"agree": 4, "disagree": 0}, "on_each_pair's_order": {"agree": 3, "disagree": 0, "too_close_to_tell": 3}, "mean_difference": 7.28, "mean_absolute_difference_as_percent_of_the_mean_size": 26.0, "mean_absolute_difference_in_changes_between_members_as_percent_of_their_mean_size": 20.2}, "ωB97M(2) against ωB97M-V": {"on_each_member's_sign": {"agree": 4, "disagree": 0}, "on_each_pair's_order": {"agree": 0, "disagree": 1, "too_close_to_tell": 5}, "mean_difference": 9.1, "mean_absolute_difference_as_percent_of_the_mean_size": 33.1, "mean_absolute_difference_in_changes_between_members_as_percent_of_their_mean_size": 213.5}, "CCSD(T) against ωB97M-V": {"on_each_member's_sign": {"agree": 4, "disagree": 0}, "on_each_pair's_order": {"agree": 0, "disagree": 1, "too_close_to_tell": 5}, "mean_difference": 6.05, "mean_absolute_difference_as_percent_of_the_mean_size": 25.0, "mean_absolute_difference_in_changes_between_members_as_percent_of_their_mean_size": 175.9}}}, {"quantity": "the saddle point's enthalpy over the separate reactants at 298 K, in kJ/mol", "methods_and_checks": ["Single points, in Gaussian bases, on PBE0-D3(BJ) structures, with shared vibrational and spin–orbit terms. CCSD(T) is in a triple-zeta basis, with MP2's correction to quadruple zeta. A member may never have been made. The check that follows covers only the members that are marked as within it. A check on 9 measured activation energies (of β-hydride elimination from alkyls of B, Al and Ga, and of the decay of SiH4, Si2H6 and GeH4) missed its marks, as only 5 gave a saddle in PBE0. With ωB97M-V added for such saddles, 9 of the same cases give one, and ωB97M-V is off by a mean of 10 kJ/mol (6.3%), and most on Si2H6, whose saddle lies under its products. Its changes between like molecules are 83% off, and too few are clear for a verdict. Any complex of the two reactants isn't calculated here. Where a Lewis acid meets a base such as NH3 or H2O, the barrier from their complex can be higher by 100 kJ/mol or more."], "members": [{"member": "WO2F2 (X = F)", "note": "In enthalpy the saddle lies below the separate products, so parting those takes more than this barrier.", "ωB97M-V": 31.8, "PBE0-D3(BJ)": 26.4, "r²SCAN-D4": 28.7, "ωB97M(2)": 29.0, "CCSD(T)": 31.1}, {"member": "WO2Cl2 (X = Cl)", "ωB97M-V": 61.3, "PBE0-D3(BJ)": 52.0, "r²SCAN-D4": 51.2, "ωB97M(2)": 62.7, "CCSD(T)": 63.5}, {"member": "WO2Br2 (X = Br)", "ωB97M-V": 66.6, "PBE0-D3(BJ)": 55.5, "r²SCAN-D4": 53.8, "ωB97M(2)": 71.6, "CCSD(T)": 69.8}, {"member": "WO2I2 (X = I)", "ωB97M-V": 71.1, "PBE0-D3(BJ)": 58.0, "r²SCAN-D4": 56.0, "ωB97M(2)": 78.7, "CCSD(T)": 77.7}], "agreement": {"margin": 4.0, "all methods": {"on_each_member's_sign": {"agree": 4, "disagree": 0}, "on_each_pair's_order": {"agree": 4, "disagree": 0, "too_close_to_tell": 2}}, "PBE0-D3(BJ) against ωB97M-V": {"on_each_member's_sign": {"agree": 4, "disagree": 0}, "on_each_pair's_order": {"agree": 4, "disagree": 0, "too_close_to_tell": 2}, "mean_difference": -9.72, "mean_absolute_difference_as_percent_of_the_mean_size": 16.9, "mean_absolute_difference_in_changes_between_members_as_percent_of_their_mean_size": 20.2}, "r²SCAN-D4 against ωB97M-V": {"on_each_member's_sign": {"agree": 4, "disagree": 0}, "on_each_pair's_order": {"agree": 4, "disagree": 0, "too_close_to_tell": 2}, "mean_difference": -10.3, "mean_absolute_difference_as_percent_of_the_mean_size": 17.8, "mean_absolute_difference_in_changes_between_members_as_percent_of_their_mean_size": 31.4}, "ωB97M(2) against ωB97M-V": {"on_each_member's_sign": {"agree": 4, "disagree": 0}, "on_each_pair's_order": {"agree": 6, "disagree": 0}, "mean_difference": 2.8, "mean_absolute_difference_as_percent_of_the_mean_size": 7.3, "mean_absolute_difference_in_changes_between_members_as_percent_of_their_mean_size": 28.2}, "CCSD(T) against ωB97M-V": {"on_each_member's_sign": {"agree": 4, "disagree": 0}, "on_each_pair's_order": {"agree": 6, "disagree": 0}, "mean_difference": 2.83, "mean_absolute_difference_as_percent_of_the_mean_size": 5.5, "mean_absolute_difference_in_changes_between_members_as_percent_of_their_mean_size": 18.6}}}]}